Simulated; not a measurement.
{"what": "The least recoil energy that knocks Cl off a surface, as in sputtering and in the ion step of plasma atomic layer etching", "surface": "Si(100)-(2×1), with one OH and one H on each dimer, and every OH on the same side of the row, then modified (OH replaced by Cl: 4 in the cell, or 3.4 per nm²)", "kick": "It's given to the Cl atom, along the outward normal.", "series": "Other records change the material, its ending, the modifier, its coverage, the kicked atoms or the angle.", "method": "Born–Oppenheimer molecular dynamics in plane-wave PAW DFT, with r²SCAN in VASP, a cutoff of 400 eV and no dipole correction. It has a shifted 2×2 mesh, Gaussian smearing of 0.08 eV, whose free energy it follows, and the PAW files Cl, H and Si.", "search": "The kicked atoms are given one common velocity, and the rest start still, at 0 K. Velocity Verlet moves them on VASP's forces, with no thermostat and a time step that keeps each move under about 0.1 Å. As bonds stretch, the electrons are solved again from spin-polarised starts, and a lower state is taken. A trial near the threshold then goes back to about where that state became the lower. The energy that it still gains is added to the outward motion of the kicked atoms and their ligands. A trial ends once the leading atom has turned back, or has come clear, with whatever it carries, by 2.5 Å more than the covalent radii's sum and at least 4 Å, or by 0.8 Å less once it's over the whole slab and pulled by under 0.2 eV/Å. One that does neither in 1.6 ps or 700 steps, or that nears the slab's next image, counts as not leaving. One that is clear counts as leaving if it has energy to spare. That is its kinetic energy along the normal, less the binding that remains and the numerical drift of the total energy, of which a hot molecule, or one with atoms that weren't kicked, is charged only its rise's share. The binding comes from the slab and the fragment calculated apart, each neutral and as it stands. Kicks are tried until one that takes it off and one that doesn't lie within 6%. That assumes that a stronger kick never does less, which can fail where the atom runs into others or can take them with it. Where that seemed likely, a weaker kick was tried too.", "limits": "This is one site and one direction, and counts only the first flight. What leaves is taken to be neutral, and the electrons stay in their lowest state that was found. Their total spin is free to change, which a real flight may be too quick for, and would then cost more. There are no vibrations, which would spread the threshold, and no spin–orbit coupling, which would lower it for a heavy open-shell atom. It isn't the ion energy at which sputtering begins, since an ion passes on only part of its energy, and that has to be turned outwards.", "check_against_measurements": "Three thresholds in r²SCAN were checked against electron-beam damage. A threshold's largest part is the energy to free an atom, which was checked by 24 elements' cohesive energies, without zero-point or spin–orbit terms. In r²SCAN those are a mean of 0.36 eV (6%) off, and the differences between elements 0.51 eV (25%), of which 94% have the right sign. The three thresholds meet the marks that were set beforehand, but those differences miss theirs, of 20%, so a comparison between elemental solids is rough. Its bonds to other elements weren't checked.", "slab": "Cl₄H₂₀Si₅₆, over 118 Å². The slab was cut from the bulk crystal, with 7 atomic layers and an H-capped back. The lowest 2 layers and their H are held. The best arrangements from annealing with the learned potential PET-MAD-S were at most 0.01 eV lower in DFT. The modified layer is the lowest, in r²SCAN+rVV10 in our DFT code, of those that learned potentials proposed after 6,635 trial structures. A plasma leaves a layer that is less ordered, and often thicker. Its lattice is r²SCAN+rVV10's, from our DFT code. Its free atoms were relaxed in r²SCAN in VASP, to a largest force of 0.03 eV/Å.", "threshold_in_r²SCAN": {"eV": 4.97, "between_eV": [4.773, 5.035], "found": "where the spare energy vanishes, by interpolation", "the_Cl_leaves_just_above_it_as": "Cl", "ratio_to_the_frozen_removal_energy": 1.21}, "the_kicked_atoms": {"about": "In r²SCAN, before the kick. Bonds are judged by distance, up to 1.25 times the covalent radii's sum, but none is counted between a compound's cations, and only one for an H on a non-metal. Bader's charges scatter by about 0.1 e between like atoms, and divide a bond between the host's own atoms unreliably.", "kicked_mass_Da": 35.5, "depth_of_the_Cl_under_the_highest_atom_Å": 0.0, "bonds_to_the_rest_Å": {"Cl–Si": [2.07]}, "Bader_charges_e": {"the_kicked_Cl": -0.75, "mean_of_the_atoms_that_hold_it": {"Si": 0.63}}, "the_slab's_gap_on_these_k_points_eV": 1.63}, "frozen_removal_energy": {"about": "The energy to take the kicked atoms far away with every atom frozen, theirs and the slab's, as single points on the r²SCAN structure. The slab and the free atoms are each neutral, and each the lowest that a few starting spins led to. The other methods start from r²SCAN's electronic states, and only rVV10 has long-range dispersion. Nothing relaxes, so it's more than a desorption energy.", "eV": {"r²SCAN": 4.12, "r²SCAN+rVV10": 4.22, "PBEsol": 4.38, "RPBE": 3.87, "HSE06": 4.13}, "the_methods": "agree that it costs energy", "spread_eV": 0.52, "spread_%_of_r²SCAN's": 12.6, "moments_in_r²SCAN_μB": {"free Cl": 1, "the slab that is left": 1.0}}, "trials_in_r²SCAN": [{"kick_eV": 4.773, "outcome": "Cl comes clear, but would fall back", "after_fs": 140, "steps_calculated": 65, "highest_rise_Å": 2.99, "kinetic_energy_along_the_normal_eV": 0.13, "binding_that_remains_eV": 0.43, "spare_eV": -0.34, "gained_by_changes_of_spin_state_eV": 0.03, "drift_of_the_total_energy_%_of_the_kick": 0.8}, {"kick_eV": 5.035, "outcome": "Cl leaves", "after_fs": 108, "steps_calculated": 51, "highest_rise_Å": 3.0, "kinetic_energy_along_the_normal_eV": 0.47, "binding_that_remains_eV": 0.33, "spare_eV": 0.1, "gained_by_changes_of_spin_state_eV": 0.03, "drift_of_the_total_energy_%_of_the_kick": 0.8}, {"kick_eV": 6.065, "outcome": "Cl leaves", "after_fs": 73, "steps_calculated": 36, "highest_rise_Å": 2.9, "kinetic_energy_along_the_normal_eV": 1.72, "binding_that_remains_eV": 0.29, "spare_eV": 1.4, "gained_by_changes_of_spin_state_eV": 0.01, "drift_of_the_total_energy_%_of_the_kick": 0.7}], "the_slowest_flight_that_left": {"about": "In r²SCAN, after the kick of 5.035 eV. The rise, the kinetic energy and the pull are along the normal, for the centre of mass of the kicked atoms with any ligands that hung on them, less any that have broken away. Their moment is that within the PAW spheres, which hold only part of it.", "columns": ["fs", "rise_Å", "kinetic_energy_eV", "the_cell's_potential_energy_eV", "pull_back_eV_per_Å", "moment_μB"], "rows": [[10.18, 0.51, 4.08, 0.92, 2.63, 0.0], [22.53, 1.04, 2.74, 2.1, 2.33, 0.0], [37.93, 1.57, 1.65, 3.12, 1.82, 0.0], [55.53, 2.03, 0.97, 3.82, 1.07, 0.36], [79.73, 2.52, 0.61, 4.13, 0.43, 0.47], [108.33, 3.0, 0.47, 4.2, 0.19, 0.5]], "hardest_pull_eV_per_Å": 2.64, "at_a_rise_of_Å": 0.6, "as_Cl_comes_clear": {"angle_from_the_normal_deg": 20, "kinetic_energy_of_its_sideways_motion_eV": 0.06, "kinetic_energy_of_the_slab_eV": 0.35, "largest_move_of_an_atom_of_the_slab_Å": 0.26}}, "least_energy_of_a_particle_that_could_give_the_kick": {"about": "By the kinematics of one elastic head-on collision, from the r²SCAN threshold. They hold only for one direct hit from behind the atom, as by an electron that has crossed a thin foil, and aren't thresholds for a plasma's ions.", "an_ion_eV": {"He": 13.6, "Ne": 5.38, "Ar": 4.99, "Kr": 5.95, "Xe": 7.43}, "an_electron_keV": 74.9}, "tests_of_the_method": {"The frozen removal energy in r²SCAN on a Γ-centred 3×3 mesh": {"eV": 4.12, "difference_eV": 0.0, "difference_%": 0.0}}, "structure": {"about": "In Å, with atoms counted from 0.", "cell": [[10.872, 0.0, 0.0], [0.0, 10.872, 0.0], [0.0, 0.0, 24.9]], "symbols": ["Si", "Si", "Si", "Si", "Si", "Si", "Si", "Si", "Si", "Si", "Si", "Si", "Si", "Si", "Si", "Si", "H", "H", "H", "H", "H", "H", "H", "H", "H", "H", "H", "H", "H", "H", "H", "H", "Si", "Si", "Si", "Si", "Si", "Si", "Si", "Si", "Si", "Si", "Si", "Si", "Si", "Si", "Si", "Si", "Si", "Si", "Si", "Si", "Si", "Si", "Si", "Si", "Si", "Si", "Si", "Si", "Si", "Si", "Si", "Si", "Si", "Si", "Si", "Si", "Si", "Si", "Si", "Si", "H", "Cl", "H", "Cl", "Cl", "Cl", "H", "H"], "positions": [[5.436, 5.436, 2.928], [8.154, 8.154, 2.928], [5.436, 0.0, 2.928], [8.154, 2.718, 2.928], [0.0, 5.436, 2.928], [2.718, 8.154, 2.928], [0.0, 0.0, 2.928], [2.718, 2.718, 2.928], [9.513, 6.795, 4.287], [1.359, 9.513, 4.287], [9.513, 1.359, 4.287], [1.359, 4.077, 4.287], [4.077, 6.795, 4.287], [6.795, 9.513, 4.287], [4.077, 1.359, 4.287], [6.795, 4.077, 4.287], [4.63, 4.63, 2.006], [6.242, 6.242, 2.006], [7.348, 7.348, 2.006], [8.959, 8.959, 2.006], [4.632, 10.068, 2.0], [6.239, 0.804, 2.0], [7.35, 1.914, 2.0], [8.957, 3.522, 2.0], [0.804, 6.239, 2.0], [10.068, 4.632, 2.0], [3.522, 8.957, 2.0], [1.914, 7.35, 2.0], [0.806, 0.806, 2.006], [10.066, 10.066, 2.006], [1.912, 1.912, 2.006], [3.524, 3.524, 2.006], [8.177, 5.412, 5.644], [0.021, 8.132, 5.643], [8.132, 0.021, 5.643], [10.848, 2.742, 5.644], [2.696, 5.457, 5.643], [5.412, 8.178, 5.644], [2.742, 10.848, 5.644], [5.457, 2.697, 5.643], [1.359, 6.795, 7.077], [4.077, 9.513, 7.087], [1.359, 1.359, 6.917], [4.077, 4.077, 6.923], [6.795, 6.795, 6.917], [9.513, 9.513, 6.923], [6.795, 1.359, 7.077], [9.513, 4.077, 7.087], [0.004, 5.44, 8.481], [2.714, 8.15, 8.481], [0.004, 10.875, 8.239], [2.714, 2.714, 8.239], [5.439, 5.44, 8.239], [8.15, 8.15, 8.239], [5.44, 10.876, 8.481], [8.149, 2.714, 8.481], [4.139, 6.714, 9.726], [6.876, 9.451, 9.726], [4.015, 1.44, 9.726], [6.714, 4.139, 9.727], [9.451, 6.876, 9.726], [1.278, 9.574, 9.726], [9.574, 1.278, 9.726], [1.44, 4.015, 9.726], [3.225, 4.928, 10.967], [5.939, 7.65, 10.916], [2.214, 0.504, 10.916], [4.928, 3.226, 10.967], [7.65, 5.94, 10.917], [10.364, 8.661, 10.967], [8.661, 10.364, 10.967], [0.504, 2.214, 10.916], [8.273, 10.752, 12.352], [8.138, 5.452, 12.868], [5.316, 2.838, 12.352], [2.704, 0.015, 12.867], [0.014, 2.704, 12.868], [5.45, 8.14, 12.868], [10.751, 8.273, 12.352], [2.838, 5.316, 12.352]], "held_atoms": [0, 1, 2, 3, 4, 5, 6, 7, 8, 9, 10, 11, 12, 13, 14, 15, 16, 17, 18, 19, 20, 21, 22, 23, 24, 25, 26, 27, 28, 29, 30, 31], "kicked_atoms": [73], "direction_of_the_kick": [0, 0, 1], "moves_of_over_0.2_Å_by_the_end_of_the_trial_at_5.035_eV": {"Si 52": [0.12, -0.03, 0.18], "Si 53": [0.03, -0.12, 0.18], "Si 59": [0.07, -0.02, 0.24], "Si 60": [0.01, -0.07, 0.24], "Si 65": [-0.01, 0.01, 0.26], "Si 68": [-0.02, 0.01, 0.22], "Cl 73": [-0.34, 0.34, 3.0], "Cl 77": [-0.14, 0.15, 0.15]}}, "run_times": ["r²SCAN relaxation in VASP (80 atoms): 173 s on 32 vCPUs (Intel Xeon).", "single point in VASP (r²SCAN), 7 runs (79 to 80 atoms): 65 to 509 s each on 32 vCPUs (AMD EPYC, Intel Xeon).", "single points of a free atom or molecule in VASP, in several spin states (r²SCAN) (1 atoms): 31 s on 16 vCPUs (AMD EPYC).", "a leg of a r²SCAN trajectory in VASP, 3 runs (80 atoms): 1,660 to 4,388 s each on 32 vCPUs (AMD EPYC, Intel Xeon).", "single points in VASP (r²SCAN, r²SCAN+rVV10, PBEsol, RPBE), 2 runs (79 to 80 atoms): 152 to 343 s each on 32 vCPUs (AMD EPYC).", "single points of a free atom or molecule in VASP, in several spin states (r²SCAN, r²SCAN+rVV10, PBEsol, RPBE) (1 atoms): 41 s on 16 vCPUs (AMD EPYC).", "r²SCAN single point in VASP, with Bader's charges by critic2 (80 atoms): 136 s on 32 vCPUs (AMD EPYC).", "single points in VASP (r²SCAN, HSE06), 2 runs (79 to 80 atoms): 618 to 806 s each on 32 vCPUs (Intel Xeon).", "single points of a free atom or molecule in VASP, in several spin states (r²SCAN, HSE06) (1 atoms): 42 s on 16 vCPUs (Intel Xeon)."]}